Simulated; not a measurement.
{"formula": "K3LiPu2O9", "space_group": "P-3m1", "property": "band gap", "method": {"name": "HSE06, without phonons or spin–orbit coupling", "program": "dft", "known_error": "We have no test on such magnets, and in our tests on four magnetic dioxides of actinides HSE06 missed the measured gap by 0.3 eV on average."}, "notes": ["Spin–orbit coupling, which is left out, splits a partly filled f shell, and may change this gap markedly.", "The remaining notes are on the crystal's structure and ground state.", "A partly filled 5f shell has several states in r²SCAN, and a calculation can end in one that is up to 0.1 eV per atom above the lowest, with another gap and another ranking of the magnetic orders.", "r²SCAN puts the filled 5f levels of plutonium too high and the empty ones too low, so the real gap may be much wider than r²SCAN's, as it was by 1.5 to 2 eV in our tests of three dioxides.", "r²SCAN can choose the wrong magnetic order, or give one to a crystal that really has none."], "caution": "The crystal's structure or ground state is in some doubt; see the notes after the results.", "values": {"band_gap_eV": 2.71, "gap_type": "direct", "valence_top_at": "A", "conduction_bottom_at": "A", "least_direct_gap_eV": 2.71, "band_gap_with_spin_orbit_eV": null}, "structure": {"cell": {"a": 5.882, "c": 7.246}, "sites": [["K", "1a", 0, 0, 0], ["K", "2d", "1/3", "2/3", 0.348], ["Li", "1b", 0, 0, 0.5], ["Pu", "2d", "1/3", "2/3", 0.8297], ["O", "3e", 0.5, 0, 0], ["O", "6i", 0.1781, 0.8219, 0.6806]], "relaxed_in": "r²SCAN", "starting_structure": "a calculated one from the Alexandria database"}, "ground_state": {"method": "r²SCAN", "program": "dft", "energy_above_hull_meV_per_atom": 44, "band_gap_eV": 1.56, "band_gap_with_spin_orbit_eV": 1.16, "magnetic_order": "antiferromagnetic"}, "notes_on_the_results": {"notes": ["HSE06 with spin–orbit coupling isn't set up here for magnets. The change that the coupling makes in r²SCAN would leave a gap of 2.31 eV, but what it does to this partly filled shell there needn't hold in HSE06.", "The remaining notes are on the crystal's structure and ground state.", "The ground state's moments on plutonium are the spins alone, without the orbital moments that spin–orbit coupling brings. The real moments on plutonium, and their order, may be quite different, or they may vanish."]}, "run_times": {"this_property": ["HSE06 single point with band energies (15 atoms, 36 k-points, bands at 3 k-points, spin-polarised): 2.8 min on 16 vCPUs (Intel Xeon).", "PBEsol+U single point, 2 runs (15 atoms, 18 k-points, spin-polarised): 12 to 20 s each on 4 vCPUs (Intel Xeon).", "PBEsol+U search for the lowest filling of the orbitals (15 atoms, 18 k-points, spin-polarised, light settings): 14 s on 4 vCPUs (Intel Xeon).", "HSE06 single point (15 atoms, 36 k-points, spin-polarised): 84 s on 16 vCPUs (Intel Xeon).", "Together these used 70 vCPU-minutes."]}}